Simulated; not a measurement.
{"formula": "Zr2Al3", "space_group": "P4/m", "property": "plasma frequency and Fermi velocity", "method": {"name": "r²SCAN", "program": "The DFT code and BoltzTraP2 26.3.1", "known_error": "In our tests on 28 metals, its plasma frequencies missed the measured ones by 13% in the median and were mostly too high, most of all in the magnets Fe and FeSn, at 1.7 and 2.6 times the measured."}, "notes": ["BoltzTraP2 interpolated the bands from 408 irreducible k-points. The sums over the Fermi surface are at 300 K, without spin–orbit coupling. The plasma frequency is Drude's, unscreened. All electrons are taken to have one mean free path λ, which isn't calculated. Correlations that make electrons heavier are left out."], "caution": "The crystal's structure or ground state is in some doubt; see the notes after the results.", "structure": {"cell": {"a": 6.651, "c": 4.198}, "sites": [["Zr", "4j", 0.1952, 0.3744, 0], ["Al", "1a", 0, 0, 0], ["Al", "1d", 0.5, 0.5, 0.5], ["Al", "4k", 0.0992, 0.6924, 0.5]], "relaxed_in": "r²SCAN", "starting_structure": "a calculated one from the Open Quantum Materials Database"}, "values": {"plasma_frequency_eV": 3.39, "rms_fermi_velocity_1e5_m_per_s": 4.04, "resistivity_times_mean_free_path_1e-16_ohm_m2": 18.2, "lowest_plasma_frequency_eV": 3.13, "highest_plasma_frequency_eV": 3.52, "resistivity_times_mean_free_path_along_best_axis_1e-16_ohm_m2": 17.8, "resistivity_times_mean_free_path_along_worst_axis_1e-16_ohm_m2": 19.1}, "ground_state": {"method": "r²SCAN", "program": "dft", "energy_above_hull_meV_per_atom": 61, "magnetic_order": "none"}, "notes_on_the_results": {"notes": ["The plasma frequency is 3.52 eV in the ab plane and 3.13 along c, with a root mean square of 3.39. On their own k-mesh, these sums have 0.50 states per eV and atom at the Fermi level.", "The resistivity times λ is 17.8 × 10⁻¹⁶ Ω m² in the ab plane and 19.1 along c, with a harmonic mean of 18.2.", "The remaining notes are on the crystal's structure and ground state.", "Another structure of this formula, one from the Materials Project in space group Fdd2, lies 52 meV per atom below the crystal."]}, "run_times": {"this_property": ["r²SCAN single point with band energies (10 atoms, 250 k-points, bands at 63 k-points): 30 s on 4 vCPUs (Intel Xeon).", "r²SCAN single point with band energies, 4 runs (10 atoms, 250 k-points): from 9 s (bands at 156 k-points) to 16 s (bands at 408 k-points) on 16 vCPUs (Intel Xeon), summing to 50 s.", "BoltzTraP2, band interpolation and Boltzmann transport, 3 runs (10 atoms, 4 bands): from 4 s (63 irreducible k-points) to 6 s (408 irreducible k-points) on 4 vCPUs (AMD EPYC), summing to 15 s.", "Together these used 16 vCPU-minutes."]}}